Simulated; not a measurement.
{"formula": "BaAg2F4", "space_group": "I4_1/a", "property": "band gap", "method": {"name": "HSE06, without phonons or spin–orbit coupling, but for the values that name the coupling", "program": "dft", "known_error": "In our tests on 80 compounds of Cu or Ag, HSE06 missed the measured gap by 0.35 eV on average, and was usually too narrow."}, "structure": {"origin_choice": 2, "cell": {"a": 6.485, "c": 11.709}, "sites": [["Ag", "8c", 0, 0, 0], ["Ba", "4b", 0, 0.25, 0.625], ["F", "16f", 0.1575, 0.0581, 0.8067]], "relaxed_in": "r²SCAN", "starting_structure": "a calculated one from the Alexandria database"}, "values": {"band_gap_eV": 3.4, "gap_type": "direct", "valence_top_at": "Γ", "conduction_bottom_at": "Γ", "least_direct_gap_eV": 3.4, "band_gap_with_spin_orbit_eV": 3.36}, "ground_state": {"method": "r²SCAN", "program": "dft", "energy_above_hull_meV_per_atom": 46, "band_gap_eV": 2.07, "magnetic_order": "none"}, "notes_on_the_results": {"notes": ["The gap with spin–orbit coupling is HSE06's, less the 0.04 eV that the coupling takes from the gap in r²SCAN on this structure."]}, "run_times": {"this_property": ["HSE06 single point (14 atoms, 4×4×4 k-mesh): 19 s on 16 vCPUs (AMD EPYC).", "r²SCAN+SOC single point with band energies (14 atoms, 36 k-points, with a search for the band edges over many further k-points): 11 s on 16 vCPUs (AMD EPYC).", "Together these used 8.0 vCPU-minutes.", "Of these, the runs added for a study of the band edges with spin–orbit coupling (methods run: r²SCAN+SOC) used 2.9 vCPU-minutes.", "A calculation may also rest on runs that weren't added for it."]}}